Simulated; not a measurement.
{"formula": "MnTi2Te4", "space_group": "C2/m", "property": "electric field gradients and quadrupole couplings", "method": {"name": "r²SCAN", "program": "dft", "known_error": "In our tests on 74 crystals, none a known magnet or with a U, 83 quadrupole couplings lay typically 10% from the measured ones, but small ones can be far off, and in four salts with nearly degenerate d orbitals Fe's Mössbauer splittings were mostly 1.6 to 3 times too large."}, "notes": ["The gradients are for atoms at rest. Vzz is the tensor's principal value of largest size. A coupling is the size of eQVzz/h, for the isotope's tabulated quadrupole moment Q (Stone, IAEA, INDC(NDS)-0833, 2021). A site's number counts its element's sites in the structure's order.", "Spin–orbit coupling is left out, which can move the gradients at and beside Te. In our tests it moved some heavy elements' by next to nothing, and Bi's in Bi₂Se₃ by over half.", "The gradients are those of the magnetic state, whose order, uneven filling of the orbitals or slight distortion can give a site a gradient or an asymmetry that the structure's symmetry forbids. Where it makes a site's atoms differ, the largest is given. An NQR line leaves out the hyperfine field of that order, which would split it.", "The remaining notes are on the crystal's structure and ground state.", "r²SCAN can give a metal moments that are too large, or that the real one lacks, and can choose the wrong order."], "caution": "Some of these results are doubtful; see the notes after them.", "structure": {"cell": {"a": 14.772, "b": 3.931, "c": 6.934, "beta": 117.54}, "sites": [["Mn", "2a", 0, 0, 0], ["Ti", "4i", 0.2508, 0, 0.2928], ["Te", "4i", 0.1139, 0, 0.4569], ["Te", "4i", 0.3627, 0, 0.0291]], "relaxed_in": "r²SCAN", "starting_structure": "a calculated one from the Alexandria database"}, "values": {"sites": {"Mn": {"Vzz_1e21_V_per_m2": -1.91, "asymmetry": 0.59, "Vzz_axis": "at 51° to its shortest bond (to Te)", "isotope": "55Mn", "quadrupole_coupling_size_MHz": 15.3, "highest_NQR_line_MHz": 4.33}, "Ti": {"Vzz_1e21_V_per_m2": -2.66, "asymmetry": 0.06, "isotope": "49Ti", "quadrupole_coupling_size_MHz": 15.9, "highest_NQR_line_MHz": 3.4}, "Te1": {"Vzz_1e21_V_per_m2": 6.76, "asymmetry": 0.27}, "Te2": {"Vzz_1e21_V_per_m2": -7.02, "asymmetry": 0.24}}}, "ground_state": {"method": "r²SCAN", "program": "dft", "energy_above_hull_meV_per_atom": 0, "magnetic_order": "ferrimagnetic", "kind_of_order_is_decided_in_this_method": false}, "notes_on_the_results": {"notes": ["By Löwdin's projections, Mn's d orbitals hold 5.45 electrons, and dxy + dx²−y² − (dxz + dyz)/2 − dz² is −0.06, with z along the axis of Vzz. These counts move charge from anions to cations, so they compare only between sites with like neighbours, and to about 0.03 electron. A positive imbalance makes Vzz more positive, but uneven p orbitals, which aren't counted, often outweigh it.", "At Ti, Te1 and Te2, a coarser mesh of k-points may change the gradient by up to a quarter, or by 0.04 × 10²¹ V/m² where it is small.", "The remaining notes are on the crystal's structure and ground state.", "The magnetic order is undecided, since the lowest states are too close to rank with confidence."]}, "run_times": {"this_property": ["r²SCAN single point with electric field gradients, 2 runs (7 atoms, spin-polarised): 58 s (1,080 k-points) and 95 s (2,304 k-points) on 16 vCPUs (AMD EPYC).", "r²SCAN single point (7 atoms, 640 k-points, spin-polarised): 42 s on 16 vCPUs (AMD EPYC).", "Together these used 52 vCPU-minutes."]}}